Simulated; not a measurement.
{"formula": "YRh2Ga", "space_group": "R-3m", "property": "orbital make-up of the electronic states", "method": {"name": "r²SCAN, with Löwdin's projections of the states", "program": "our DFT code", "known_error": "In our tests on 61 crystals, our DFT code and VASP agreed within 0.05 eV on a centre and 1 point on a share nine times in ten, but another choice of orbitals often changes a share by 10 to 60% of itself, and typically moves a centre by 0.1 eV, or by 0.3 for an early metal's d and 0.7 for a metal's p."}, "notes": ["Our DFT code projects the states on free atoms' orbitals, made orthogonal by Löwdin's method, and our own script averages over energy, so counts and shares are approximate.", "A shell's centre is the mean energy of the middle 80% of its filled states, over all its element's atoms, and its marks are the means around their 10% and 90% points. Its count includes its share of the bonds, so a formally empty shell has one too.", "Energies are from the Fermi level, and states are counted down to −12 eV, or −17 for Y 4d, Ga 4s and Ga 4p. A shell may have gaps between its marks, so its centre is a mean and needn't be a level. Weight in a distant band can pull a mark far out, and the centre too.", "Densities of states are of both spins, and are converged to about 5%, except beside narrow peaks and in dips. Those at the Fermi level are averaged over about 0.1 eV, so beside a steep edge they take in its tail.", "The rest of the states lies in shells that aren't named, such as most elements' outer s, or in no orbital, as between the atoms. Most metals' empty p shells aren't projected on, so their neighbours' counts and shares take in part of that weight.", "The d shell of Y is wide enough to take in part of the neighbours' states, so its weight in the filled states and at the Fermi level can be too high."], "structure": {"cell": {"a": 5.533, "c": 23.34}, "sites": [["Y", "3a", 0, 0, 0], ["Y", "6c", 0, 0, 0.1404], ["Rh", "18h", 0.1643, 0.8357, 0.2509], ["Ga", "3b", 0, 0, 0.5], ["Ga", "6c", 0, 0, 0.3341]], "relaxed_in": "r²SCAN", "starting_structure": "a calculated one from the Alexandria database"}, "values": {"filled_shells": {"Y 4d": {"electrons_per_atom": 1.9, "centre_eV": -2.37, "lower_mark_eV": -5.2, "upper_mark_eV": -0.5}, "Rh 4d": {"electrons_per_atom": 8.4, "centre_eV": -2.41, "lower_mark_eV": -4.2, "upper_mark_eV": -0.8}, "Ga 4s": {"electrons_per_atom": 1.1, "centre_eV": -7.09, "lower_mark_eV": -8.6, "upper_mark_eV": -2.5}, "Ga 4p": {"electrons_per_atom": 2.1, "centre_eV": -3.33, "lower_mark_eV": -5.6, "upper_mark_eV": -0.8}}, "states_at_the_fermi_level_per_eV_per_atom": 0.44, "mean_states_per_eV_per_atom_in_ranges_from_the_fermi_level": {"−1.5 to 0 eV": 0.99, "−0.3 to 0 eV": 0.52, "0 to 0.3 eV": 0.43, "0 to 1.5 eV": 0.49}, "shares_at_the_fermi_level_percent": {"Rh 4d": 44, "Y 4d": 26, "Ga 4p": 17, "Ga 4s": 2, "the rest": 12}, "states_at_the_fermi_level_per_eV_per_atom_of_its_element": {"Y 4d": 0.45, "Rh 4d": 0.38, "Ga 4s": 0.03, "Ga 4p": 0.3}}, "ground_state": {"method": "r²SCAN", "program": "our DFT code", "energy_above_hull_meV_per_atom": 0, "magnetic_order": "none"}, "notes_on_the_results": {"notes": ["Within 1.5 eV of the Fermi level the density of states, per eV and atom and averaged over about 0.1 eV, is highest (1.50) at −1.05 eV. Within 1.5 eV of the Fermi level it is lowest (0.35) at +1.00 eV."]}, "run_times": {"this_property": ["Our DFT code, r²SCAN single point with density of states (12 atoms, 8×8×8 k-mesh, 14×14×14 k-mesh for the density of states): 31 s on 16 vCPUs (AMD EPYC)."]}}